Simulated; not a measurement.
{"formula": "Mg3AuBi", "space_group": "P2_1/m", "property": "optical response and colour of a metal", "method": {"name": "r²SCAN", "program": "dft", "known_error": "In our tests on 21 metals, its reflectance near 633 nm missed the measured one by 4 percentage points in the median, but by 19 to 28 in copper, TiN and AuAl₂, and in an earlier test by 38 in VN."}, "notes": ["The spectrum is that of independent particles, without local fields or spin–orbit coupling. The free electrons' damping isn't calculated, but taken as 0.1 eV. The transitions between bands are smeared by 0.1 eV, and their lifetimes, which would smooth peaks and dips, are left out.", "A reflectance is a flat surface's at normal incidence, and the colour is that of its mirror reflection in daylight. They and ε are means over polarisations. The film is free-standing and has that mean ε, and the sunlight is AM1.5G. The sphere is far smaller than the wavelength, and a value for a range is a mean over photon energy.", "r²SCAN puts the filled d bands of Au too high, so any transitions from them begin too low, in a true metal by some tenths of an eV.", "The lowest plasmon is taken as the first energy at which ε₁ rises through zero with an ε₂ under 2, or under 5 if that zero is sharp. The strongest peak of energy loss can lie far higher. Over 8 eV ε₁ often grazes zero, so the plasmon can be many eV wide, and another zero could have counted. Its energy hasn't been tested against measurement."], "structure": {"cell": {"a": 7.361, "b": 4.397, "c": 7.717, "beta": 110.82}, "sites": [["Mg", "2e", 0.021, 0.25, 0.2197], ["Mg", "2e", 0.3301, 0.25, 0.9539], ["Mg", "2e", 0.6815, 0.25, 0.3877], ["Au", "2e", 0.0807, 0.25, 0.6176], ["Bi", "2e", 0.667, 0.25, 0.7865]], "relaxed_in": "r²SCAN", "starting_structure": "a calculated one from the Alexandria database"}, "values": {"unscreened_plasma_energy_of_free_electrons_eV": 4.29, "least_unscreened_plasma_energy_over_polarisations_eV": 3.58, "polarisation_of_plasmon_and_onset": "in the direction in which the crystal conducts best", "lowest_plasmon_eV": 11.17, "interband_onset_eV": null, "reflectance_percent": {"450 nm": 63, "550 nm": 58, "633 nm": 56, "650 nm": 56}, "permittivity_at_633_nm": {"ε1": 1.6, "ε2": 25}, "interband_ε2": {"0.5 eV": 37, "0.75 eV": 33, "1 eV": 26, "1.25 eV": 24, "1.5 eV": 25, "2 eV": 24, "3 eV": 15, "5 eV": 4.2}, "colour_CIELAB": {"L*": 81, "a*": -1, "b*": -4, "C*": 4}, "sunlight_absorbed_by_an_opaque_piece_percent": 40, "daylight_through_a_10_nm_film_percent": 18, "width_of_hyperbolic_range_eV": 0.0, "absorption_of_a_small_sphere_in_water_um2_per_um3": {"400 to 700 nm": 12, "700 to 1350 nm": 5.0}, "mean_interband_ε2_from_800_to_2500_nm": 28}, "ground_state": {"method": "r²SCAN", "program": "dft", "energy_above_hull_meV_per_atom": 94, "magnetic_order": "none"}, "notes_on_the_results": {"notes": ["The free electrons' plasma energy is 4.29 eV (4.8 at 19° from a, 4.4 along b and 3.6 at 40° from c). The plasmon is given for light polarised in the direction in which the crystal conducts best. With the transitions between bands, the lowest plasmon lies at 11.17 eV, where that polarisation's ε₁ rises through zero and ε₂, with the free electrons' part, is 0.67.", "For light polarised in the direction in which the crystal conducts best, the ε₂ of the transitions between bands is already over 1 at 0.3 eV, the lowest energy that is looked at, so no onset is given. A clear window, in which it stays under 1 just above the plasmon, is looked for only where the plasmon lies under 5 eV.", "At 633 nm, by axis, ε is −4.1 + 24i at 17° from a, 2.4 + 18i along b and 6.5 + 32i at 38° from c. Depending on the polarisation, the reflectance runs from 50 to 59%, a contrast of 9 points.", "The absorption of a small sphere of it in water has no strong, clear peak between 0.5 and 5 eV, but rises to 123 μm² per μm³ by 5 eV. The sphere's plasmon needs ε₁ near −3.5 and a small ε₂.", "From 0.77 eV to 2.55 eV, ε₁ is negative for one polarisation and positive for another. But to count as hyperbolic it has to be larger in size than ε₂ in both, and no such range is 0.05 eV wide. Within that stretch it comes nearest at 0.94 eV, where ε is −8.8 + 28i along b and 6.4 + 21i at 54° from c."]}, "run_times": {"this_property": ["r²SCAN single point with independent-particle optics (10 atoms, 250 k-points, 132 bands, k·p interpolation between the k-points): 2.4 min on 4 vCPUs (AMD EPYC)."]}}